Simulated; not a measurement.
{"material": "amorphous Fe₈₇P₁₃", "nominal_atomic_percent": {"Fe": 87.0, "P": 13.0}, "how_its_cells_were_made": "The learned potential PET-OMat-S 1.0 cooled 4 melts of about 100 atoms (starting temperature 1600 to 1700 K) at 18 to 53 K/ps, with its pressure corrected to DFT's, to 45% of their starting temperature, and then to 300 K in a few ps. VASP, in r²SCAN at one k-point, with collinear spin from a ferromagnetic start, then relaxed each glass's atoms and volume at 0 K. So fast a quench leaves more disorder than a real glass has, and the composition may really crystallise or unmix.", "cell": "Number 1 of 4. One cell's values scatter about the glass's.", "atoms_in_the_cell": {"Fe": 90, "P": 14}, "structure": {"method": "A learned potential's quench, relaxed in r²SCAN by VASP.", "cubic_cell_side_angstrom": 10.758, "positions_angstrom": {"Fe": [[2.07, 4.93, 4.7], [8.88, 10.72, 4.39], [3.1, 2.68, 1.19], [3.71, 1.3, 7.87], [0.59, 0.99, 4.51], [7.36, 2.63, 2.3], [4.67, 3.66, 7.61], [4.4, 3.04, 3.36], [6.2, 5.14, 2.9], [1.31, 4.96, 9.09], [4.08, 8.56, 0.07], [5.07, 1.36, 1.64], [6.1, 1.57, 8.37], [2.68, 9.03, 1.99], [2.34, 3.52, 7.18], [10.06, 1.0, 2.47], [0.82, 5.58, 2.43], [2.51, 0.8, 2.73], [5.04, 6.19, 10.76], [8.3, 0.58, 8.83], [4.98, 7.85, 6.69], [0.43, 7.97, 1.29], [1.46, 1.02, 6.89], [2.32, 7.2, 3.34], [7.29, 6.33, 9.58], [8.94, 8.24, 4.81], [0.41, 5.37, 6.74], [6.78, 6.73, 4.83], [4.6, 8.59, 4.15], [4.63, 0.39, 3.93], [6.23, 10.08, 7.59], [10.05, 10.08, 10.7], [8.13, 8.93, 9.1], [7.59, 1.36, 6.32], [5.73, 8.08, 8.99], [5.36, 3.79, 1.04], [6.19, 4.06, 9.45], [3.55, 4.51, 9.96], [9.89, 7.88, 7.31], [8.91, 3.91, 6.29], [9.86, 1.3, 6.68], [1.69, 8.96, 10.13], [9.91, 3.7, 1.91], [10.6, 1.37, 9.23], [10.24, 5.08, 4.37], [6.98, 8.32, 2.98], [9.38, 5.5, 8.56], [2.38, 6.64, 0.52], [10.6, 9.94, 8.31], [1.29, 3.12, 3.08], [2.89, 5.89, 6.99], [4.5, 2.18, 10.03], [3.37, 5.01, 2.14], [4.47, 5.95, 4.44], [0.42, 9.54, 3.49], [8.54, 9.93, 6.76], [0.53, 3.14, 5.53], [6.84, 5.51, 7.15], [5.71, 10.57, 10.2], [2.38, 9.89, 4.74], [0.05, 9.79, 5.89], [5.21, 1.82, 5.84], [6.39, 3.84, 4.96], [6.58, 9.63, 5.1], [8.93, 6.3, 2.47], [3.18, 0.24, 0.25], [8.47, 3.02, 8.78], [9.14, 9.19, 2.23], [0.79, 1.84, 0.79], [9.27, 2.49, 4.29], [2.12, 8.94, 7.22], [7.15, 0.12, 2.3], [3.32, 7.25, 8.99], [1.45, 4.23, 0.65], [6.85, 1.99, 10.71], [2.02, 2.52, 9.48], [7.37, 7.82, 6.99], [8.02, 4.44, 0.4], [4.67, 7.21, 2.16], [10.41, 5.86, 0.17], [9.09, 1.81, 0.41], [8.68, 7.58, 0.45], [0.8, 7.43, 5.51], [1.06, 7.15, 8.44], [2.83, 1.93, 5.08], [0.02, 3.26, 7.89], [4.18, 10.28, 6.19], [3.94, 9.74, 8.65], [4.91, 9.78, 2.0], [6.5, 8.54, 0.52]], "P": [[0.92, 10.34, 1.4], [6.79, 1.33, 4.18], [3.05, 7.6, 5.47], [8.91, 6.22, 6.19], [7.92, 10.43, 0.25], [10.3, 3.6, 10.21], [1.91, 0.19, 8.97], [6.91, 6.46, 1.27], [4.94, 5.83, 8.37], [6.84, 3.29, 7.18], [10.27, 8.01, 9.72], [4.02, 3.97, 5.51], [10.63, 7.38, 3.43], [8.23, 4.4, 3.54]]}}, "density": {"method": "The volume that VASP's r²SCAN gave after the learned potential's quench.", "known_error": "Against 31 measured amorphous metals it was 3% high on average, and its root-mean-square error in a change was 9%.", "g_per_cm3": 7.28}}